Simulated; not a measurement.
{"material": "amorphous SiO₂/largely crystalline HfO₂ with an oxide layer of 50% La and 50% Tm", "family": "dipole layers between amorphous silica and largely crystalline hafnia", "design": {"dopant": "La", "codopant": "Tm", "share": 50}, "added_cations_1e14_per_cm2": {"La": 3.63, "Tm": 3.63}, "method": "Learned potentials made this structure. NEP89 quenched the two films, and PET-MAD relaxed them, and then, with every mass set to 25 u, melted the middle of the stack at 5000 K, held it at 3200 K for 4.5 ps, cooled it to 1400 K in 9 ps and then to 100 K, and relaxed it. r²SCAN in our DFT code at 500 eV (PAW, Γ point, dipole correction) then relaxed it for up to 12 steps, towards 0.12 eV/Å. Atoms tagged 0 stayed where the potentials put them, and those tagged 2 moved as one body. The undoped stacks' and crystalline oxides' values were calculated beforehand in our DFT code, with the same PAW files. A threshold shift is the vacuum step of a blank, which is the same stack with a layer of HfO₂, less this stack's. The learned potential is poor for open 4f shells, so it melted Lu in place of Tm, and only the DFT relaxation tells the two apart. There Tm is trivalent, with its 4f electrons held in the core, so their levels are left out of the gap.", "check_against_measurements": "This method missed its check: for six elements, differences between mean shifts were 0.32 V off, where 0.25 was allowed and predicting no change gives 0.44. That supports a large change's direction, and not its size. The other quantities are unchecked. No measured shift was compared for Tm.", "limits": "There is no silicon channel, gate metal or fixed charge, and the layer was put at the interface by hand. The potentials have no explicit long-range electrostatics. PET-MAD's energies favour large dipoles more than r²SCAN's do, so it probably exaggerates differences between layers. The slab's free faces can set its gap. The melt's height is fixed by an assumed volume for each oxide, which the added thickness mostly repeats.", "note": "This is one small glass. Its step scatters from glass to glass by 0.6 to 1.2 V, depending on the layer, so only the mean of many is a prediction. A state's shares are as our DFT code divides it among the atoms, and another division would give other shares.", "caution": "Some of these results are doubtful; see the notes after them.", "zero_of_the_shifts": "The blank only adds HfO₂ to HfO₂, which should shift nothing, yet its vacuum step lies 0.26 ± 0.05 V from that of the stack with no layer, for an unknown cause. So the zero of these shifts is unsure by about that much, and those from the blank were mostly more negative than the measured ones.", "threshold_shift_of_all_cells_V": {"mean": -0.441, "standard_error": 0.075, "cells": 128, "mean_from_the_stack_with_no_layer": -0.177}, "r2SCAN": {"vacuum_step_hafnia_less_silica_eV": -0.878, "slab_gap_eV": 4.379, "highest_filled_state_shares": {"Si": 0.0, "O": 0.95, "Hf": 0.04, "Tm": 0.0, "La": 0.0}, "lowest_empty_state_shares": {"Si": 0.03, "O": 0.35, "Hf": 0.1, "Tm": 0.03, "La": 0.49}, "threshold_shift_V": -0.905, "largest_force_left_eV_per_angstrom": 0.631, "dopants": {"La": {"effective_coordination_number": 5.52, "oxygen_bond_angstrom": 2.443, "share_of_its_oxygens_on_Si": 0.45, "share_of_its_oxygens_on_Hf": 0.6}, "Tm": {"effective_coordination_number": 5.46, "oxygen_bond_angstrom": 2.205, "share_of_its_oxygens_on_Si": 0.45, "share_of_its_oxygens_on_Hf": 0.5}}, "Si_O_Si_bridges": 41, "oxygens_on_one_Si": 14, "O_O_bonds": 0}, "structure_from_the_learned_potentials": {"cell_angstrom": [10.5, 10.5, 29.0], "elements": "Si Si Si O O Si O Si O O O O O Si O Si O Si O O O Si O O Si O O O O O Si Si Si O Si Si O Si O O O O Si O Si O O O O O Si Si O O O Si Si O O O Si O O Si O O O O O O O O O O Hf O Hf Hf Hf O O Hf O O O O O O Hf Hf O Hf Hf O O Hf Hf O O Hf Hf Hf O O O Hf O Hf O Hf Hf O O O O O Hf O O Hf O O O O O O O O O O Hf O O O O O Hf O O Hf O O O Hf O O Tm O O La O Tm La O O Tm La O O O O O Tm La", "tags": "01111111100001010101110111110010001100111110011111000000000100001001011121112222112112211221212212122121211122121112112211112121121122212122222111111111111111111111", "positions_angstrom": [[6.223, 4.49, 6.456], [6.449, 4.524, 9.545], [8.556, 2.468, 10.682], [4.437, 0.27, 13.17], [8.813, 7.123, 12.993], [1.418, 5.726, 10.574], [0.792, 5.128, 9.229], [10.259, 7.292, 12.348], [0.816, 7.865, 13.41], [4.187, 0.811, 5.805], [7.568, 8.087, 5.907], [6.368, 3.982, 7.984], [7.666, 4.291, 5.708], [4.769, 6.956, 12.295], [9.73, 7.758, 7.388], [4.809, 1.339, 11.907], [4.166, 2.169, 8.0], [5.147, 0.207, 14.769], [9.373, 4.705, 7.642], [9.097, 2.399, 12.201], [1.935, 9.721, 11.264], [1.473, 8.456, 16.529], [4.89, 8.663, 6.26], [6.23, 7.176, 12.936], [7.498, 6.407, 13.644], [6.888, 6.063, 9.921], [6.716, 9.121, 10.416], [6.585, 0.91, 14.945], [3.679, 10.112, 8.099], [10.27, 10.38, 7.116], [7.298, 10.294, 9.381], [9.988, 9.17, 8.13], [6.169, 7.696, 6.716], [6.127, 0.39, 8.281], [6.258, 7.605, 9.906], [3.996, 4.191, 11.418], [9.416, 6.224, 5.359], [9.2, 7.764, 5.853], [9.895, 3.03, 9.905], [2.449, 4.544, 11.038], [3.587, 7.683, 13.065], [2.556, 8.571, 15.356], [1.255, 8.636, 10.322], [8.571, 9.499, 8.807], [10.389, 3.931, 8.655], [4.451, 5.324, 12.475], [7.975, 1.07, 10.114], [7.484, 3.626, 10.362], [2.053, 7.175, 10.302], [7.311, 6.812, 15.232], [9.216, 4.729, 6.012], [3.746, 9.859, 6.479], [6.428, 7.874, 8.34], [5.076, 3.48, 5.85], [2.205, 9.547, 5.938], [0.645, 10.102, 5.782], [0.906, 2.618, 6.113], [0.977, 9.071, 8.75], [0.717, 1.18, 5.311], [4.954, 4.226, 10.138], [3.995, 2.358, 6.379], [5.842, 6.102, 6.418], [2.51, 2.918, 5.987], [4.596, 0.791, 8.762], [4.514, 0.801, 10.388], [0.59, 2.769, 7.733], [10.373, 3.712, 5.436], [10.28, 8.187, 10.976], [10.183, 8.895, 5.087], [0.379, 5.792, 11.855], [6.246, 1.887, 12.169], [3.767, 2.657, 11.997], [9.585, 4.783, 22.09], [8.715, 3.243, 17.807], [7.77, 4.842, 18.693], [2.248, 8.657, 18.015], [0.836, 0.648, 22.383], [6.085, 8.556, 23.48], [2.581, 3.31, 23.483], [6.085, 10.03, 22.091], [0.787, 3.427, 19.265], [9.524, 2.3, 19.729], [6.085, 2.058, 21.898], [0.787, 1.024, 20.281], [5.939, 3.39, 15.424], [4.333, 2.013, 23.856], [0.835, 2.018, 23.856], [4.412, 6.149, 20.239], [6.041, 7.588, 19.773], [9.585, 3.312, 23.483], [2.586, 10.033, 22.097], [9.587, 7.418, 19.828], [6.082, 3.308, 23.482], [2.429, 3.844, 14.133], [0.835, 7.266, 23.856], [9.588, 8.561, 23.484], [0.712, 10.071, 18.737], [2.585, 2.06, 21.897], [2.236, 0.934, 18.194], [4.335, 0.646, 22.382], [4.333, 5.895, 22.376], [4.41, 4.877, 18.56], [6.088, 7.306, 21.894], [4.363, 0.987, 20.041], [7.831, 2.013, 23.854], [5.761, 7.378, 16.249], [0.604, 9.83, 16.553], [2.593, 2.309, 19.634], [7.836, 7.263, 23.849], [0.834, 5.9, 22.38], [6.064, 2.234, 19.804], [0.831, 4.46, 23.909], [7.798, 6.151, 20.26], [9.461, 5.919, 18.302], [3.33, 3.342, 17.741], [4.334, 4.454, 23.904], [7.132, 2.354, 16.567], [0.802, 6.167, 20.177], [9.591, 2.062, 21.899], [2.586, 8.559, 23.482], [4.329, 5.986, 16.062], [0.936, 4.013, 16.41], [9.628, 8.767, 18.374], [4.332, 3.503, 20.048], [7.833, 4.456, 23.905], [7.739, 8.619, 20.107], [9.587, 10.033, 22.096], [7.835, 3.489, 20.178], [6.128, 6.164, 18.163], [6.084, 4.78, 22.09], [2.56, 7.461, 19.808], [7.813, 0.948, 20.214], [4.336, 7.261, 23.849], [2.584, 7.31, 21.896], [9.596, 7.312, 21.897], [6.37, 1.054, 17.993], [7.834, 5.895, 22.378], [0.905, 8.687, 20.191], [2.582, 4.782, 22.094], [7.835, 0.645, 22.383], [4.337, 9.703, 23.907], [7.834, 9.705, 23.908], [0.837, 9.708, 23.913], [0.821, 5.143, 17.963], [1.272, 0.978, 13.915], [6.233, 8.654, 17.853], [7.899, 9.99, 18.562], [8.716, 2.297, 15.311], [6.132, 3.611, 18.157], [4.253, 10.215, 17.868], [5.206, 9.188, 15.387], [2.26, 9.537, 13.38], [2.32, 6.199, 14.599], [9.655, 0.896, 18.248], [4.052, 1.058, 15.661], [3.824, 3.216, 15.654], [1.143, 2.677, 12.609], [2.659, 5.932, 18.399], [4.869, 7.372, 10.719], [4.284, 8.626, 19.708], [7.541, 4.852, 13.403], [0.944, 6.914, 16.527], [7.456, 2.805, 13.598], [0.271, 1.796, 16.129]]}, "structure_after_r2SCAN": {"cell_angstrom": [10.5, 10.5, 29.0], "elements": "Si Si Si O O Si O Si O O O O O Si O Si O Si O O O Si O O Si O O O O O Si Si Si O Si Si O Si O O O O Si O Si O O O O O Si Si O O O Si Si O O O Si O O Si O O O O O O O O O O Hf O Hf Hf Hf O O Hf O O O O O O Hf Hf O Hf Hf O O Hf Hf O O Hf Hf Hf O O O Hf O Hf O Hf Hf O O O O O Hf O O Hf O O O O O O O O O O Hf O O O O O Hf O O Hf O O O Hf O O Tm O O La O Tm La O O Tm La O O O O O Tm La", "tags": "01111111100001010101110111110010001100111110011111000000000100001001011121112222112112211221212212122121211122121112112211112121121122212122222111111111111111111111", "positions_angstrom": [[6.223, 4.49, 6.456], [6.341, 4.526, 9.536], [8.469, 2.468, 10.628], [4.362, 0.378, 12.999], [8.597, 7.523, 13.034], [1.249, 5.809, 10.684], [0.732, 5.105, 9.336], [10.02, 7.517, 12.317], [0.632, 7.966, 13.363], [4.187, 0.811, 5.805], [7.568, 8.087, 5.907], [6.368, 3.982, 7.984], [7.666, 4.291, 5.708], [4.626, 6.919, 12.169], [9.73, 7.758, 7.388], [4.794, 1.452, 11.838], [4.166, 2.169, 8.0], [4.821, 0.241, 14.634], [9.373, 4.705, 7.642], [9.088, 2.466, 12.119], [1.873, 9.823, 11.273], [0.615, 8.583, 16.194], [4.89, 8.663, 6.26], [6.104, 7.361, 12.629], [7.256, 6.788, 13.625], [6.746, 6.058, 9.939], [6.642, 9.112, 10.396], [6.305, 0.513, 15.18], [3.679, 10.112, 8.099], [10.27, 10.38, 7.116], [7.271, 10.261, 9.374], [9.988, 9.17, 8.13], [6.169, 7.696, 6.716], [6.127, 0.39, 8.281], [6.134, 7.609, 9.899], [3.9, 4.245, 11.336], [9.416, 6.224, 5.359], [9.2, 7.764, 5.853], [9.785, 2.969, 9.794], [2.35, 4.712, 11.191], [3.396, 7.432, 13.028], [2.068, 8.471, 15.461], [1.175, 8.725, 10.348], [8.571, 9.499, 8.807], [10.389, 3.931, 8.655], [4.613, 5.257, 12.35], [7.903, 1.05, 10.13], [7.378, 3.65, 10.408], [1.896, 7.24, 10.375], [6.594, 7.154, 15.092], [9.216, 4.729, 6.012], [3.746, 9.859, 6.479], [6.428, 7.874, 8.34], [5.076, 3.48, 5.85], [2.205, 9.547, 5.938], [0.645, 10.102, 5.782], [0.906, 2.618, 6.113], [0.977, 9.071, 8.75], [0.717, 1.18, 5.311], [4.792, 4.217, 9.998], [3.995, 2.358, 6.379], [5.842, 6.102, 6.418], [2.51, 2.918, 5.987], [4.596, 0.791, 8.762], [4.499, 0.845, 10.36], [0.59, 2.769, 7.733], [10.373, 3.712, 5.436], [10.147, 8.395, 10.948], [10.183, 8.895, 5.087], [0.098, 5.974, 11.849], [6.195, 2.046, 12.16], [3.679, 2.715, 11.901], [8.439, 4.992, 21.65], [7.881, 3.623, 17.52], [6.644, 5.068, 18.279], [1.144, 8.864, 17.759], [-0.31, 0.856, 21.943], [4.938, 8.765, 23.04], [1.434, 3.518, 23.042], [4.938, 10.239, 21.651], [-0.222, 3.625, 18.821], [8.42, 2.482, 19.302], [4.938, 2.266, 21.457], [-0.374, 1.209, 19.806], [5.819, 3.279, 14.992], [3.186, 2.222, 23.415], [-0.312, 2.227, 23.415], [3.267, 6.335, 19.783], [4.9, 7.774, 19.368], [8.438, 3.52, 23.042], [1.44, 10.242, 21.656], [8.449, 7.689, 19.384], [4.935, 3.517, 23.042], [1.919, 3.534, 14.09], [-0.312, 7.475, 23.416], [8.441, 8.769, 23.044], [-0.444, 10.266, 18.245], [1.439, 2.269, 21.457], [1.138, 1.147, 17.75], [3.188, 0.855, 21.942], [3.186, 6.103, 21.936], [3.288, 5.065, 18.064], [4.941, 7.515, 21.453], [3.232, 1.18, 19.617], [6.684, 2.222, 23.413], [4.804, 7.446, 15.856], [-0.178, 9.987, 16.073], [1.519, 2.501, 19.231], [6.689, 7.472, 23.409], [-0.312, 6.108, 21.939], [4.972, 2.46, 19.338], [-0.316, 4.669, 23.469], [6.644, 6.339, 19.846], [8.297, 6.228, 17.883], [2.349, 3.416, 17.184], [3.187, 4.663, 23.463], [6.902, 2.253, 16.247], [-0.331, 6.366, 19.723], [8.444, 2.271, 21.459], [1.439, 8.767, 23.042], [3.568, 5.72, 15.751], [-0.062, 4.482, 15.906], [8.507, 9.0, 17.872], [3.183, 3.704, 19.579], [6.686, 4.664, 23.465], [6.617, 8.809, 19.651], [8.441, 10.241, 21.655], [6.692, 3.675, 19.732], [5.02, 6.4, 17.764], [4.937, 4.989, 21.65], [1.432, 7.624, 19.391], [6.741, 1.136, 19.804], [3.19, 7.47, 23.409], [1.437, 7.518, 21.455], [8.449, 7.521, 21.456], [5.348, 1.328, 17.663], [6.687, 6.104, 21.938], [-0.287, 8.898, 19.753], [1.435, 4.991, 21.654], [6.688, 0.853, 21.942], [3.19, 9.912, 23.467], [6.687, 9.913, 23.468], [-0.31, 9.917, 23.472], [-0.392, 5.346, 17.617], [1.176, 0.765, 13.721], [5.071, 8.826, 17.401], [6.741, 10.175, 18.082], [8.45, 2.332, 15.049], [5.035, 3.869, 17.694], [3.189, 10.388, 17.528], [4.402, 9.192, 14.846], [2.331, 9.345, 13.431], [1.371, 5.928, 14.645], [8.442, 1.139, 17.724], [3.691, 1.171, 15.372], [3.653, 3.37, 15.402], [1.128, 2.15, 12.196], [1.522, 6.091, 17.923], [4.668, 7.38, 10.585], [3.175, 8.82, 19.346], [7.558, 5.256, 13.526], [-0.112, 7.143, 16.15], [7.435, 3.216, 13.394], [0.261, 2.109, 15.638]]}, "notes_on_the_results": {"known_limit": "Where our DFT code holds a lanthanide's 4f shell in the core, it uses pslibrary's PAW files with an added f projector. That projector was set by agreement with VASP, so a repeat in VASP isn't wholly independent. "}, "run_times": ["melt and quench of 2 cells with the learned potential PET-MAD, 64 runs (164 atoms): 2,121 to 5,505 s each on 4 vCPUs (AMD EPYC, Intel Xeon).", "r²SCAN relaxation in our DFT code, 128 runs (164 atoms): 119 to 1,366 s each on 16 vCPUs (AMD EPYC, Intel Xeon).", "HSE06 single point in our DFT code, 4 runs (164 atoms): 464 to 1,400 s each on 16 vCPUs (AMD EPYC, Intel Xeon)."]}